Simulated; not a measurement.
{"formula": "LiH2PO4", "space_group": "Pna2_1", "property": "Seebeck coefficient against doping and temperature", "of": {"carriers": "holes"}, "method": {"name": "Boltzmann equation at a constant relaxation time, on HSE06's bands with spin–orbit coupling, as our own script fitted them to its levels and r²SCAN's", "program": "The DFT code and BoltzTraP2 26.3.1", "known_error": "In our only tests with gaps over 1 eV in r²SCAN, on three oxides and TiCoSb, whose gaps reach 2.2 eV, it fell short of all 14 measured coefficients, typically by a third."}, "notes": ["BoltzTraP2 interpolated the bands from 106 k-points that symmetry leaves distinct, and misses further points near the edges by about 1 meV.", "Each mass is that of one parabolic band with as many holes and the same conductivity or Seebeck coefficient.", "While one sign of carrier conducts, the coefficient depends on how the relaxation time changes with energy, and not on its length. The second set of values has scattering in proportion to the density of states, which in doped crystals missed measurements by more, nearly always falling short, and sometimes had the wrong sign.", "Doping only moves the Fermi level in the static crystal's bands, which is crude at 10²¹ per cm³. Phonon drag and polarons are left out, and whether the crystal can be so doped or so heated isn't calculated.", "The remaining notes are on the crystal's structure and ground state.", "The gap in r²SCAN is typically 20 to 30% too narrow, by our tests."], "caution": "Some of these results are doubtful; see the notes after them.", "structure": {"cell": {"a": 6.249, "b": 7.606, "c": 6.862}, "sites": [["Li", "4a", 0.0128, 0.2299, 0], ["H", "4a", -0.0217, 0.1055, 0.5627], ["H", "4a", 0.0452, 0.6415, 0.8859], ["P", "4a", 0.2022, 0.571, 0.1732], ["O", "4a", 0.0667, 0.4087, 0.1936], ["O", "4a", 0.0695, 0.004, 0.5994], ["O", "4a", 0.1154, 0.6951, 0.0057], ["O", "4a", 0.2293, 0.6854, 0.3495]], "relaxed_in": "r²SCAN", "starting_structure": "a measured one from the Crystallography Open Database"}, "values": {"net_doping_per_cm3": [1e+18, 1e+19, 1e+20, 1e+21], "seebeck_coefficient_microvolt_per_K": {"300 K": [774, 575, 377, 180], "600 K": [819, 621, 422, 222], "900 K": [834, 636, 437, 235]}, "seebeck_coefficient_with_scattering_by_density_of_states_microvolt_per_K": {"300 K": [762, 564, 368, 189], "600 K": [839, 641, 443, 245], "900 K": [852, 654, 455, 253]}, "seebeck_coefficient_by_axis_microvolt_per_K": {"a": {"300 K": [757, 558, 359, 150], "600 K": [780, 581, 382, 178], "900 K": [818, 620, 422, 225]}, "b": {"300 K": [702, 503, 304, 102], "600 K": [748, 550, 351, 149], "900 K": [793, 595, 397, 202]}, "c": {"300 K": [778, 579, 381, 184], "600 K": [822, 624, 425, 224], "900 K": [835, 637, 438, 236]}}, "conductivity_over_relaxation_time_1e18_per_ohm_m_s": {"300 K": [0.0057, 0.057, 0.57, 5.5], "600 K": [0.0052, 0.052, 0.51, 5.0], "900 K": [0.0047, 0.047, 0.47, 4.6]}, "conductivity_over_relaxation_time_by_axis_1e18_per_ohm_m_s": {"a": {"300 K": [0.00059, 0.0059, 0.059, 0.56], "600 K": [0.00041, 0.0041, 0.041, 0.37], "900 K": [0.00032, 0.0032, 0.032, 0.3]}, "b": {"300 K": [0.00072, 0.0071, 0.069, 0.51], "600 K": [0.00036, 0.0036, 0.035, 0.29], "900 K": [0.00025, 0.0025, 0.024, 0.21]}, "c": {"300 K": [0.016, 0.16, 1.6, 15], "600 K": [0.015, 0.15, 1.5, 14], "900 K": [0.013, 0.14, 1.3, 13]}}, "fermi_level_below_the_valence_band_top_eV": {"300 K": [-0.17, -0.11, -0.05, 0.02], "600 K": [-0.39, -0.27, -0.15, -0.02], "900 K": [-0.62, -0.44, -0.26, -0.07]}, "conductivity_mass_in_electron_masses": {"300 K": [5.0, 5.0, 5.0, 5.2], "600 K": [5.5, 5.5, 5.5, 5.6], "900 K": [6.0, 6.0, 6.0, 6.2]}, "seebeck_mass_in_electron_masses": {"300 K": [8.8, 8.8, 8.7, 8.1], "600 K": [6.2, 6.2, 6.2, 5.8], "900 K": [4.7, 4.7, 4.6, 4.3]}, "highest_power_factor_over_relaxation_time_1e10_W_per_m_K2_s": {"300 K": 18, "600 K": 25, "900 K": 25}, "doping_at_that_power_factor_per_cm3": {"300 K": 1e+21, "600 K": 1e+21, "900 K": 1e+21}, "seebeck_coefficient_at_that_power_factor_microvolt_per_K": {"300 K": 180, "600 K": 222, "900 K": 235}, "gap_of_these_bands_eV": 7.55}, "ground_state": {"method": "r²SCAN", "program": "dft", "energy_above_hull_meV_per_atom": 0, "magnetic_order": "none"}, "notes_on_the_results": {"notes": ["The bands are r²SCAN's, corrected by a fit to HSE06's own levels at 38 k-points. Near the edges the fit misses a point that is left out of it by about 1 meV, on average.", "The bands have a gap of 7.55 eV, against a gap of 6.35 eV in r²SCAN with spin–orbit coupling.", "Within 0.3 eV of their top, the valence bands have maxima at Γ (one valley) and at the zone-boundary point k = (0.5, 0, 0) (one valley, 0.02 eV lower). Here k is in the reciprocal axes of the conventional cell. Valleys with a barrier of under 15 meV between them count as one.", "The values without an axis are for grains of all orientations side by side. It can conduct under 5% as well along a and along b as it does at best, so the coefficient there is of little use.", "The highest power factor is sought among the dopings of 10¹⁷ to 10²¹ per cm³ that give the coefficient the carriers' own sign, and leave the Fermi level within 0.5 eV of the gap. At 300, 600 and 900 K it is still rising at one of those limits."]}, "run_times": {"this_property": ["r²SCAN+SOC single point with band energies, 4 runs (32 atoms, 36 k-points): from 39 s (bands at 8 k-points) to 2.0 min (bands at 73 k-points) on 16 vCPUs (Intel Xeon), summing to 4.7 min.", "Gaussian-process model of a hybrid's correction to the bands, 3 runs: 1 s each on 4 vCPUs (AMD EPYC), summing to 3 s.", "HSE06+SOC single point with band energies, 4 runs (32 atoms, 3×3×3 k-mesh, light settings): from 75 s (bands at 9 k-points) to 3.2 min (bands at 6 k-points) on 32 vCPUs, summing to 10 min.", "BoltzTraP2, band interpolation and Boltzmann transport (32 atoms, 28 bands, 106 irreducible k-points): 3 s on 4 vCPUs (AMD EPYC).", "BoltzTraP2, band interpolation and search for valleys (32 atoms, 28 bands, 106 irreducible k-points): 1 s on 4 vCPUs (AMD EPYC).", "Together these used 6.8 vCPU-hours."]}}